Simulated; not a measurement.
{"formula": "RbBiNiCl6", "space_group": "P312", "property": "effective masses", "method": {"name": "r²SCAN+U+rVV10 without spin–orbit coupling or phonons, as the bare bands' conductivity masses, averaged over each edge's carriers at 300 K", "program": "The DFT code and BoltzTraP2 26.3.1"}, "notes": ["A carrier's mass is the harmonic mean over directions.", "The distance to the next band is the least at one k-point, among the states within 0.1 eV of the edge.", "A density-of-states mass is that of one band with both spins which would hold as many carriers.", "Spin–orbit coupling on its heavy atoms can change the masses markedly.", "The moments are held in their order, which a real crystal may have lost at 300 K. Another order, even of nearly the same energy, can halve or double a heavy mass.", "These masses can depend strongly on the U, and with the same U two codes differed by a quarter in one of our tests. Real carriers in such a crystal may hop as small polarons, which are left out.", "Coordinates of k are in the reciprocal axes of the conventional cell.", "The remaining notes are on the crystal's structure and ground state.", "In our tests on five chlorides and bromides, the gap in r²SCAN with a U was up to 1.5 eV too narrow.", "With spin–orbit coupling a gap in r²SCAN+U+rVV10 is usually too narrow, so it needn't be nearer the real one than the gap without.", "r²SCAN+U+rVV10 can choose the wrong magnetic order, or give one to a crystal that really has none."], "caution": "Some of these results are doubtful; see the notes after them.", "values": {"electron_mass_mₑ": 16, "electron_masses_by_direction_mₑ": {"in the ab plane": 17, "along c": 14}, "electron_density_of_states_mass_mₑ": 12, "effective_density_of_conduction_states_at_300_K_per_cm3": 9.8e+20, "conduction_bottom_at": "L", "distance_to_the_next_conduction_band_of_its_spin_eV": 0.03, "distance_to_the_conduction_bottom_of_the_other_spin_eV": 1.02, "hole_mass_mₑ": 20, "hole_masses_by_direction_mₑ": {"in the ab plane": 18, "along c": 23}, "hole_density_of_states_mass_mₑ": 15, "effective_density_of_valence_states_at_300_K_per_cm3": 1.5e+21, "valence_top_at": "near k = (0.17, 0.11, 0.5)", "distance_to_the_next_valence_band_of_its_spin_eV": 0.35, "distance_to_the_valence_top_of_the_other_spin_eV": 0.06}, "structure": {"cell": {"a": 6.677, "c": 7.093}, "sites": [["Rb", "1a", 0, 0, 0], ["Bi", "1d", "1/3", "2/3", 0.5], ["Ni", "1f", "2/3", "1/3", 0.5], ["Cl", "6l", 0.3832, 0.033, 0.7038]], "relaxed_in": "r²SCAN+U+rVV10 (U = 2.4 eV on Ni)", "starting_structure": "a calculated one from the Alexandria database"}, "ground_state": {"method": "r²SCAN+U+rVV10", "program": "dft", "energy_above_hull_meV_per_atom": 47, "magnetic_order": "ferromagnetic", "kind_of_order_is_decided_in_this_method": false}, "notes_on_the_results": {"notes": ["The remaining notes are on the crystal's structure and ground state.", "The magnetic order is undecided, since the lowest states are too close to rank with confidence."], "on_the_method": {"known_error": "We have no test on magnets or on bands as narrow as its electrons' and holes', whose masses depend strongly on the functional and the U, and whose real carriers often hop as small polarons."}}, "run_times": {"this_property": ["r²SCAN+U+rVV10 single point with band energies, 5 runs (9 atoms, 192 k-points, spin-polarised): from 13 s (bands at 2 k-points) to 80 s (bands at 320 k-points) on 16 vCPUs (Intel Xeon), summing to 3.5 min.", "BoltzTraP2, band interpolation and Boltzmann transport (9 atoms, 6 bands, 108 irreducible k-points): 7 s on 4 vCPUs (AMD EPYC).", "Together these used 57 vCPU-minutes."]}}